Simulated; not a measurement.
{"property": "core-level binding energies and their shifts (XPS)", "surface": "amorphous SiO₂ with 2.1 OSiMe₃ and 2.1 OH per nm²", "species": "O3 (ozone), after a reaction on the surface. It has become CH3O3 (with CH3 from the slab, bonded to the surface's Si). Within the slab 1 Si–C bond opened.", "structure_from": "r²SCAN+rVV10 in our DFT code relaxed it, after a search with a learned potential. That search was for the whole adsorbate and met this product on the way, so other products may lie lower, and the barrier to it wasn't calculated. In that functional it lies at -3.06 eV from the clean slab and the free adsorbate.", "series": ["Core levels of the products of the adsorption of oxidants on amorphous SiO₂ with 2.1 OSiMe₃ and 2.1 OH per nm², changing the oxidant", "Core levels of the products of the adsorption of O3 on amorphous SiO₂, changing how the surface is ended"], "slab": "The slab was cut from a glass that the learned potential PET-MAD-S 1.6 quenched from the melt, and that r²SCAN+rVV10 relaxed to zero stress. Its lower part is held, and the cut bonds there are capped with H or OH. That potential chose which silanols to condense, and annealed the top, and r²SCAN+rVV10 then chose among several forms. SiMe₃ took the place of H in half of the silanols. Here its cell has 63 O, 32 Si, 36 H and 9 C in all, on 1.45 nm², which makes 0.69 of the added species per nm². This is one patch of 1.5 nm² of one glass, whose sites differ from each other and from other patches'. It has strained small rings, and hollows about 5 Å deep. The clean face is metastable, as a rearranged form of a slab of 137 atoms lies about 0.1 eV lower in r²SCAN+rVV10.", "definition": "A binding energy is the energy that takes one electron out of that atom's core shell, with the other electrons relaxed and the nuclei held, as in the main line of an X-ray photoelectron spectrum (XPS). It counts from the clean face's vacuum level, with the substrate's own lines held where they are on the clean face, as spectra are aligned in practice. A measured spectrum counts from the sample's Fermi level, and so lies several eV lower, so it's the distances between the lines here, the substrate's included, that compare with one. A shift is this line less the other, so that a positive one is a higher binding energy. Its initial-state part is the change in the depth of the shell's Kohn–Sham level without a hole, and its final-state part is the rest, which is negative where the hole is better screened. Satellites, multiplets and vibrations are left out.", "method": "Plane-wave PAW DFT in VASP 6.6.1, in r²SCAN, HSE06 and PBEsol, all on that one structure, with a cutoff of 450 eV, real-space projectors, Gaussian smearing of 0.05 eV, the Γ point, and the Coulomb kernel cut off across the vacuum. The PAW files are O, Si_GW, H and C. Each energy is the difference of two self-consistent total energies, with and without the hole (ΔSCF). The hole is spherical and has no spin, and the rest of the core is frozen. The runs have no spin. The electron leaves the slab. Our own classical correction turns the thin slab, with a hole in every cell, into a thick solid with one hole. It treats the hole as a charge in a layered dielectric (after Komsa and Pasquarello, Phys. Rev. Lett. 110, 095505, 2013), whose permittivity is the slab's own answer to a field in r²SCAN. With a hole the bands' fillings are held, with few or no empty bands, so VASP's warnings of too few bands and of their order are expected. The energy is minimised until a step gains under 3 meV, or for at most 16 steps (twice, if those still gain over 30), in PBEsol from the ground state's orbitals, and then in each other functional from the last one's. That aims at the state which grows out of the ground state, though where the hole pulls an empty level down, electrons can drift into it. Charges are Bader's, from critic2, and count the hole's own. They're only a rough guide to a shift, since a hole makes its atom's basin swell, and the border between two atoms of one element moves easily. So a species' gain of Bader electrons overstates what the hole draws from the slab, most of all where its atom is bonded to the surface. A bond here is a distance within about 0.4 Å of the sum of two covalent radii.", "scale": "The calculation gives only differences, so each functional is made to match one measured line of each element, which no shift depends on: O 1s at 539.9 eV in H2O gas (as given by Ozaki et al., 2016); Si 2p3/2 at 107.1 eV in SiH4 gas (our estimate from the 107.3 eV that Ozaki et al., 2016 give for Si 2p, which we take for the doublet's centre); C 1s at 290.84 eV in CH4 gas (as given by Wang and Chong, 2025).", "known_errors": "Our lab check was on OH, water and small molecules on oxides, half of them on TiO₂. r²SCAN missed 14 measured shifts between two lines of one element in one sample by 0.30 eV on average, or 11% of their mean size (HSE06 by 0.31 eV and PBEsol by 0.29 eV), and by 1.1 at most, and had the right sign in 14 of the 14 of 0.2 eV or more. It missed 4 distances between lines of unlike elements by 0.34 eV on average, or 0.16% (HSE06 by 0.26 eV and PBEsol by 0.53 eV), and by 0.5 at most. That met our own marks. It had no case like this one, with such a species on this sort of substrate, so these values' errors may be larger. On the molecules by which we chose the PAW files, r²SCAN's shifts differed on average from those of all-electron PySCF, whose whole core relaxes, by 0.03 eV for O (2%; 8 molecules; 0.05 eV in the final-state part alone), 0.18 eV for Si (7%; 6 molecules; 0.11 eV in the final-state part alone) and 0.05 eV for C (1%; 10 molecules; 0.03 eV in the final-state part alone). In tests on a few insulators and semiconductors, a line moved by 0.03 eV on average and 0.16 at most with the holes twice as far apart, at the same coverage (21 holes, in PBEsol); by 0.03 eV on average and 0.10 at most with a thicker slab (9 holes, in PBEsol); by 0.01 eV on average and 0.08 at most with a finer k-mesh (15 holes, in PBEsol); by 0.03 eV on average and 0.13 at most with a cutoff of 600 eV and exact projectors (9 holes, in r²SCAN). Between our thin slabs of one compound, the distance of the substrate's own lines from each other varies by up to about 0.4 eV (0.7 in SrTiO₃). No shift of a surface species from a free molecule was checked against measurements, and such a one also has the error of the face's vacuum level. The lines are for this coverage, and include the field of the species in the other cells. In three PBEsol tests outside metals, a quarter of the coverage moved a line by 0.14 to 0.37 eV, or 14 to 27% of the species' change to the vacuum level. A line also depends on its structure: bonds 0.02 Å shorter moved one molecule's Hf 4f by 0.22 eV.", "substrate": {"about": "Its own lines are of a hole on one atom near the clean slab's middle, which is only 7 Å under its outermost atoms, moved by their initial-state shifts to the mean of that element's atoms there.", "binding_energy_eV": {"Si 2p3/2": {"r²SCAN": 108.38, "HSE06": 108.42, "PBEsol": 108.13}, "O 1s": {"r²SCAN": 537.58, "HSE06": 537.54, "PBEsol": 537.54}}, "standard_deviation_of_those_atoms'_levels_in_r²SCAN_eV": {"Si": 0.18, "O": 0.16}, "electronic_permittivity_in_the_slab's_middle_in_r²SCAN": 2.3, "change_of_the_vacuum_level_from_the_clean_face's_in_r²SCAN_eV": 0.34}, "lines": [{"line": "O 1s", "atom": "O1", "which_is": "O in O3, bonded to O, and to Si of the surface", "atoms_like_it_with_itself": 1, "bond_lengths_ang": {"O": [1.47], "surface Si": [1.68]}, "height_over_the_clean_face's_outermost_heavy_atom_ang": -0.5, "binding_energy_eV": {"r²SCAN": 537.51, "HSE06": 537.63, "PBEsol": 537.48}, "shifts": [{"from": "the substrate's own line", "eV": {"r²SCAN": -0.07, "HSE06": 0.09, "PBEsol": -0.07}, "initial-state_part_in_r²SCAN_eV": 0.43, "final-state_part_in_r²SCAN_eV": -0.5}, {"from": "free O3's O bonded to O", "eV": {"r²SCAN": -4.24, "HSE06": -4.13, "PBEsol": -4.3}, "initial-state_part_in_r²SCAN_eV": -2.41, "final-state_part_in_r²SCAN_eV": -1.83}], "in_r²SCAN": {"bader_charge_without_and_with_the_hole_e": [-0.83, -0.48], "species'_gain_of_bader_electrons_with_the_hole": 0.3, "correction_for_the_hole's_images_already_included_eV": 2.5}}, {"line": "O 1s", "atom": "O2", "which_is": "O in O3, bonded to O, and to C of the surface", "atoms_like_it_with_itself": 1, "bond_lengths_ang": {"O": [1.42], "surface C": [1.43]}, "height_over_the_clean_face's_outermost_heavy_atom_ang": 0.1, "binding_energy_eV": {"r²SCAN": 538.78, "HSE06": 538.86, "PBEsol": 538.81}, "shifts": [{"from": "the substrate's own line", "eV": {"r²SCAN": 1.2, "HSE06": 1.32, "PBEsol": 1.26}, "initial-state_part_in_r²SCAN_eV": 1.33, "final-state_part_in_r²SCAN_eV": -0.13}, {"from": "free O3's O bonded to O", "eV": {"r²SCAN": -2.97, "HSE06": -2.89, "PBEsol": -2.97}, "initial-state_part_in_r²SCAN_eV": -1.51, "final-state_part_in_r²SCAN_eV": -1.46}], "in_r²SCAN": {"bader_charge_without_and_with_the_hole_e": [-0.56, -0.3], "species'_gain_of_bader_electrons_with_the_hole": 0.35, "correction_for_the_hole's_images_already_included_eV": 2.54}}, {"line": "O 1s", "atom": "O3", "which_is": "O in O3, bonded to 2 O", "atoms_like_it_with_itself": 1, "bond_lengths_ang": {"O": [1.42, 1.47]}, "height_over_the_clean_face's_outermost_heavy_atom_ang": 0.6, "doubt": "Its energy was slow to settle, probably as electrons drifted into a level that the hole pulls down. So every functional's value may include some or all of that transfer, and a measured line may be split, or lie higher. ", "binding_energy_eV": {"r²SCAN": 539.62, "HSE06": 539.78, "PBEsol": 539.61}, "shifts": [{"from": "the substrate's own line", "eV": {"r²SCAN": 2.04, "HSE06": 2.24, "PBEsol": 2.07}, "initial-state_part_in_r²SCAN_eV": 2.44, "final-state_part_in_r²SCAN_eV": -0.4}, {"from": "free O3's O bonded to 2 O", "eV": {"r²SCAN": -7.67, "HSE06": -7.74, "PBEsol": -7.64}, "initial-state_part_in_r²SCAN_eV": -5.4, "final-state_part_in_r²SCAN_eV": -2.27}], "in_r²SCAN": {"bader_charge_without_and_with_the_hole_e": [-0.06, 0.03], "species'_gain_of_bader_electrons_with_the_hole": 0.4, "correction_for_the_hole's_images_already_included_eV": 2.52}}, {"line": "Si 2p3/2", "atom": "Si4", "which_is": "surface Si bonded to O and 2 C, and to O of the species", "atoms_like_it_with_itself": 1, "bond_lengths_ang": {"O": [1.64], "C": [1.85, 1.85], "species O": [1.68]}, "height_over_the_clean_face's_outermost_heavy_atom_ang": -1.8, "binding_energy_eV": {"r²SCAN": 106.4, "HSE06": 106.45, "PBEsol": 106.26}, "shifts": [{"from": "the substrate's own line", "eV": {"r²SCAN": -1.99, "HSE06": -1.97, "PBEsol": -1.87}, "initial-state_part_in_r²SCAN_eV": -1.72, "final-state_part_in_r²SCAN_eV": -0.27}], "in_r²SCAN": {"bader_charge_without_and_with_the_hole_e": [2.98, 2.54], "correction_for_the_hole's_images_already_included_eV": 2.41}}, {"line": "C 1s", "atom": "C5", "which_is": "surface C bonded to 3 H, and to O of the species", "atoms_like_it_with_itself": 1, "bond_lengths_ang": {"H": [1.09, 1.09, 1.09], "species O": [1.43]}, "height_over_the_clean_face's_outermost_heavy_atom_ang": 0.0, "binding_energy_eV": {"r²SCAN": 291.15, "HSE06": 291.2, "PBEsol": 291.05}, "in_r²SCAN": {"bader_charge_without_and_with_the_hole_e": [0.52, -0.61], "correction_for_the_hole's_images_already_included_eV": 2.55}}], "agreement_of_the_functionals": {"shifts_whose_sign_they_agree_on": 6, "shifts_whose_sign_they_disagree_on": 0, "other_shifts_within_0.1_eV_of_zero_in_one_or_more": 1, "their_mean_span": "0.13 eV, or 5% of the shifts' mean size"}, "clean_face's_top_atoms'_binding_energies_in_r²SCAN_eV": ["C bonded to 3 H and Si, 0.3 Å deep: 289.12", "Si bonded to O and 3 C, 1.4 Å deep: 105.89", "O bonded to H and Si, 3.2 Å deep: 537.10", "O bonded to H and Si, 3.8 Å deep: 538.13", "O bonded to 2 Si, 4.9 Å deep: 537.47", "Si bonded to 4 O, 3.9 Å deep: 107.62", "Si bonded to 4 O, 4.1 Å deep: 108.18"], "structure": {"about": "In Å, with z along the outward normal. The atoms with lines are numbered, and the rest of the species and the slab's nearest atoms follow.", "cell_ang": [[12.048, 0.0, 0.0], [-0.184, 12.041, 0.0], [0.0, 0.0, 24.0]], "atoms": ["O1 0.00 0.00 0.00", "O2 -0.97 2.04 0.63", "O3 -0.19 0.95 1.10", "Si4 0.80 0.70 -1.30", "C5 -2.33 1.63 0.54", "H -2.85 2.52 0.19", "H -2.44 0.83 -0.19", "H -2.70 1.33 1.52", "O -0.33 1.38 -2.29", "C 1.53 -0.74 -2.19", "C 2.00 1.98 -0.71", "H 1.97 -0.41 -3.14", "H 0.76 -1.48 -2.41", "H 1.48 2.79 -0.21", "H 2.71 1.54 0.00", "H 2.32 -1.23 -1.61", "H 2.57 2.41 -1.54", "H -1.80 -1.71 0.26", "H 1.09 -2.62 0.18", "H -5.16 1.51 -0.47", "H -4.99 0.20 0.72", "Si -0.65 2.63 -3.23", "H 3.99 0.74 -2.26", "O -3.28 0.85 -2.69", "C -2.13 -2.75 0.23", "C -5.67 0.66 0.00", "O 0.24 3.91 -2.71"]}, "run_times": ["the ground state of a slab in VASP, in PBEsol and then r²SCAN and then HSE06, with its answer to a field (140 atoms): 835 s on 16 vCPUs (Intel Xeon).", "a core hole of a slab in VASP, in PBEsol and then r²SCAN and then HSE06, 5 runs (140 atoms): 791 to 1,066 s each on 16 vCPUs (AMD EPYC, Intel Xeon)."]}